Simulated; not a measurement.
{"formula": "NiPd2Zn4", "space_group": "I4/mmm", "property": "Bader charges", "method": {"name": "r²SCAN, with Bader's analysis of the density", "program": "our DFT code", "known_error": "In our tests on over 100 crystals, our DFT code's and VASP's mean charges of an element differed by 0.01 e in the median, and by about 0.3 e at most, in perchlorates, where our DFT code's match a calculation with all the electrons."}, "notes": ["A Bader charge is not an oxidation state: in a salt it's usually smaller, and in an alloy it also counts how the atoms share the space.", "Our own script averages the atoms' charges, and gives any maximum of the density on a bond between two like atoms of a non-metal or metalloid to those atoms.", "Electrons between the atoms, as in an electride, count as an atom's unless the density has a maximum there."], "values": {"mean_charges_e": {"Ni": -0.4, "Pd": -0.48, "Zn": 0.34}, "mean_basin_volumes_Å3": {"Ni": 13.6, "Pd": 16.8, "Zn": 13.2}}, "structure": {"cell": {"a": 4.085, "c": 11.966}, "sites": [["Ni", "2a", 0, 0, 0], ["Pd", "4e", 0, 0, 0.2423], ["Zn", "8g", 0, 0.5, 0.1104]], "relaxed_in": "r²SCAN", "starting_structure": "a calculated one from the Alexandria database"}, "ground_state": {"method": "r²SCAN", "program": "our DFT code", "energy_above_hull_meV_per_atom": 76, "magnetic_order": "none"}, "run_times": {"this_property": ["Our DFT code, r²SCAN single point with Bader charges (7 atoms, 864 k-points): 18 s on 4 vCPUs (AMD EPYC)."]}}